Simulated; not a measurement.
{"formula": "Sr2IrSn2", "space_group": "C2/m", "property": "orbital make-up of the electronic states", "method": {"name": "r²SCAN, with Löwdin's projections of the states", "program": "our DFT code", "known_error": "In our tests on 61 crystals, our DFT code and VASP agreed within 0.05 eV on a centre and 1 point on a share nine times in ten, but another choice of orbitals often changes a share by 10 to 60% of itself, and typically moves a centre by 0.1 eV, or by 0.3 for an early metal's d and 0.7 for a metal's p."}, "notes": ["Our DFT code projects the states on free atoms' orbitals, made orthogonal by Löwdin's method, and our own script averages over energy, so counts and shares are approximate.", "A shell's centre is the mean energy of the middle 80% of its filled states, over all its element's atoms, and its marks are the means around their 10% and 90% points. Its count includes its share of the bonds, so a formally empty shell has one too.", "Energies are from the Fermi level, and states are counted down to −12 eV, or −17 for Sn 5s and Sn 5p. A shell may have gaps between its marks, so its centre is a mean and needn't be a level. Weight in a distant band can pull a mark far out, and the centre too.", "Densities of states are of both spins, and are converged to about 5%, except beside narrow peaks and in dips. Those at the Fermi level are averaged over about 0.1 eV, so beside a steep edge they take in its tail.", "The rest of the states lies in shells that aren't named, such as most elements' outer s, or in no orbital, as between the atoms. Most metals' empty p shells aren't projected on, so their neighbours' counts and shares take in part of that weight.", "The empty d shell of Sr is projected on for the shares, and not for the counts.", "The d shell of Sr is wide enough to take in part of the neighbours' states, so its weight at the Fermi level can be too high.", "These states are calculated without spin–orbit coupling, which would split Ir 5d and Sn 5p."], "values": {"filled_shells": {"Ir 5d": {"electrons_per_atom": 8.4, "centre_eV": -2.21, "lower_mark_eV": -3.6, "upper_mark_eV": -0.9}, "Sn 5s": {"electrons_per_atom": 1.6, "centre_eV": -7.32, "lower_mark_eV": -8.8, "upper_mark_eV": -3.6}, "Sn 5p": {"electrons_per_atom": 3.3, "centre_eV": -2.19, "lower_mark_eV": -4.5, "upper_mark_eV": -0.4}}, "states_at_the_fermi_level_per_eV_per_atom": 0.58, "mean_states_per_eV_per_atom_in_ranges_from_the_fermi_level": {"−1.5 to 0 eV": 0.67, "−0.3 to 0 eV": 0.51, "0 to 0.3 eV": 0.59, "0 to 1.5 eV": 0.49}, "shares_at_the_fermi_level_percent": {"Sn 5p": 38, "Sr 4d": 30, "Ir 5d": 21, "Sn 5s": 2, "the rest": 10}, "states_at_the_fermi_level_per_eV_per_atom_of_its_element": {"Sr 4d": 0.43, "Ir 5d": 0.61, "Sn 5s": 0.031, "Sn 5p": 0.55}}, "structure": {"cell": {"a": 11.796, "b": 4.713, "c": 11.554, "beta": 116.97}, "sites": [["Sr", "4i", 0.0075, 0, 0.1657], ["Sr", "4i", 0.1882, 0, 0.6134], ["Ir", "4i", 0.2844, 0, 0.1611], ["Sn", "4i", 0.3172, 0, 0.94], ["Sn", "4i", 0.49, 0, 0.6252]], "relaxed_in": "r²SCAN", "starting_structure": "a calculated one from the Alexandria database"}, "ground_state": {"method": "r²SCAN", "program": "our DFT code", "energy_above_hull_meV_per_atom": 29, "magnetic_order": "none"}, "notes_on_the_results": {"notes": ["Within 1.5 eV of the Fermi level the density of states, per eV and atom and averaged over about 0.1 eV, is highest (0.87) at −1.00 eV. Within 1.5 eV of the Fermi level it is lowest (0.32) at +0.95 eV."]}, "run_times": {"this_property": ["Our DFT code, r²SCAN single point with density of states, 2 runs (10 atoms, 8×8×8 k-mesh, 16×16×16 k-mesh for the density of states): 2.3 min each on 16 vCPUs (AMD EPYC).", "Of these, the runs added for the analysis of the shells (methods run: r²SCAN) used 36 vCPU-minutes.", "Of these, the runs added for the analysis of the Fermi level (methods run: r²SCAN) used 36 vCPU-minutes.", "A calculation may also rest on runs that weren't added for it."]}}